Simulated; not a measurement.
{"formula": "Rb3Mn2Br7", "space_group": "I4/mmm", "property": "Bader charges", "method": {"name": "r²SCAN+U+rVV10 (U = 1.7 eV on Mn), with Bader's analysis of the density", "program": "our DFT code", "known_error": "In our tests on over 100 crystals, our DFT code's and VASP's mean charges of an element differed by 0.01 e in the median, and by about 0.3 e at most, in perchlorates, where our DFT code's match a calculation with all the electrons."}, "notes": ["A Bader charge is not an oxidation state: in a salt it's usually smaller, and in an alloy it also counts how the atoms share the space.", "Our own script averages the atoms' charges, and gives any maximum of the density on a bond between two like atoms of a non-metal or metalloid to those atoms.", "The remaining notes are on the crystal's structure and ground state.", "In our tests on five chlorides and bromides, the gap in r²SCAN with a U was up to 1.5 eV too narrow.", "r²SCAN+U+rVV10 can choose the wrong magnetic order, or give one to a crystal that really has none."], "structure": {"cell": {"a": 5.323, "c": 27.362}, "sites": [["Rb", "2a", 0, 0, 0], ["Rb", "4e", 0, 0, 0.1803], ["Mn", "4e", 0, 0, 0.4001], ["Br", "2b", 0, 0, 0.5], ["Br", "4e", 0, 0, 0.3039], ["Br", "8g", 0, 0.5, 0.0949]], "relaxed_in": "r²SCAN+U+rVV10 (U = 1.7 eV on Mn)", "starting_structure": "a calculated one from the Materials Project"}, "values": {"mean_charges_e": {"Rb": 0.87, "Mn": 1.36, "Br": -0.76}, "mean_basin_volumes_Å3": {"Rb": 29.3, "Mn": 12.0, "Br": 38.3}}, "ground_state": {"method": "r²SCAN+U+rVV10", "program": "our DFT code", "energy_above_hull_meV_per_atom": 11, "magnetic_order": "antiferromagnetic"}, "run_times": {"this_property": ["Our DFT code, r²SCAN+U+rVV10 single point with Bader charges (24 atoms, 75 k-points, spin-polarised): 37 s on 16 vCPUs (AMD EPYC)."]}}